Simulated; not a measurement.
{"formula": "Sr4BiI5", "space_group": "C2/m", "property": "point defect", "of": {"defect": "interstitial H"}, "method": {"name": "HSE06 supercell at one k-point, with the atoms held where r²SCAN+rVV10 left them after a search in PBEsol, and corrected for its size", "program": "VASP 6.6.1, with our DFT code for the band gap and the permittivities, and pydefect 0.10.1 for the correction", "known_error": "Hydrogen's levels were 0.09 eV from measured ones on average in eight semiconductors."}, "notes": ["Charges from +1 to −1 were calculated, in a supercell of 50 atoms whose images lie 12.5 Å apart. There, at one mean-value k-point, away from Γ, VASP relaxed twelve defect structures with PBEsol, and then, with r²SCAN+rVV10, the best at each charge that the defect held. A relaxation stops, often at its first step in the second functional, once it is predicted to gain under 4 meV more in the first or 8 meV in the second, and that gain is counted. One that runs out of steps may have up to 50 meV left. The size correction (after Kumagai and Oba) uses a static permittivity of 6.2 to 8.0 by axis.", "Only its likeliest places were calculated, so a lower one may have been missed. Only the nearest neighbours are listed, so longer bonds may be left out.", "The remaining notes are on the crystal's structure and ground state.", "Without spin–orbit coupling, the gap in r²SCAN+rVV10 of a compound of Pb, Bi or Po can be far wider than the real one, as it is in PbTe and Bi₂Te₃.", "With spin–orbit coupling a gap in r²SCAN+rVV10 is usually too narrow, so it needn't be nearer the real one than the gap without."], "values": {"host_band_gap_eV": 1.99, "stable_charges": [1, -1], "transition_levels": [{"charges": "+1/-1", "above_valence_band_eV": 0.66, "below_conduction_band_eV": 1.32}]}, "structure": {"cell": {"a": 20.584, "b": 4.78, "c": 9.294, "beta": 106.03}, "sites": [["Sr", "4i", 0.1651, 0, 0.1063], ["Sr", "4i", 0.4955, 0, 0.7559], ["Bi", "2a", 0, 0, 0], ["I", "2c", 0, 0, 0.5], ["I", "4i", 0.3322, 0, 0.1509], ["I", "4i", 0.3278, 0, 0.6485]], "relaxed_in": "r²SCAN+rVV10", "starting_structure": "a calculated one from the Open Quantum Materials Database"}, "ground_state": {"method": "r²SCAN+rVV10", "program": "our DFT code", "energy_above_hull_meV_per_atom": 7, "magnetic_order": "none"}, "repeats": [{"of": "the study of a defect in HSE06", "report": ["Our DFT code repeated one HSE06 run for each charge that counts, on the structure that was picked from VASP's runs, with its own PAW files. Counting from the valence-band top, it has (+1/−1) at 0.69 eV (0.66 eV). VASP's values are in brackets. The gap, the step from the supercell's k-point to the true valence-band top and the permittivity weren't repeated. Our DFT code's orbitals weren't examined, so VASP's runs decide which states count."], "run_times": {"this_calculation": ["Our DFT code, HSE06 single point, 4 runs (1 k-point): from 2.8 min (51 atoms, charged cell) to 18 min (51 atoms, spin-polarised) on 16 vCPUs (Intel Xeon), summing to 27 min.", "pydefect, finite-size charge corrections, 2 runs: 3 to 4 s each on 4 vCPUs (AMD EPYC).", "Our DFT code, r²SCAN+rVV10 single point with band energies (10 atoms, 48 k-points, bands at 26 k-points): 10 s on 16 vCPUs (Intel Xeon).", "Together these used 7.4 vCPU-hours."]}}], "notes_on_the_results": {"notes": ["VASP then ran HSE06 on four of the defect's structures and on the perfect cell, with the atoms held. Those are the states that were stable in r²SCAN or might become so, and the hybrid hasn't tested any other charge. The valence-band top is the perfect cell's highest level, moved by r²SCAN's step from its k-point to the true top, and the gap of 2.0 eV is HSE06's by our DFT code. These values leave out spin–orbit coupling, which narrows the ground state's gap by 0.28 eV.", "As the Fermi level rises through the gap, the defect's charge goes from +1 to −1. (+1/−1) lies 0.66 eV above the valence-band top and 1.32 eV below the conduction-band bottom. It takes more than one electron at once (negative U), and there the charge 0 lies 0.26 eV higher.", "Counting from the valence-band top, the study from r²SCAN+rVV10's energies, in the same gap, has (+1/−1) at 0.62 eV.", "At a charge of +1, it has 1 Bi at 1.86 Å. At a charge of −1, it has 3 Sr at 2.44 to 2.48 Å."]}, "run_times": {"this_property": ["Our DFT code, r²SCAN single point, 2 runs (10 atoms): 7 s (24 k-points) and 32 s (96 k-points) on 4 vCPUs.", "Our DFT code, r²SCAN single point with band energies (10 atoms, 24 k-points, bands at 74 k-points): 14 s on 16 vCPUs (Intel Xeon).", "Our DFT code, r²SCAN single point with band energies, 2 runs (10 atoms): 13 s (48 k-points, bands at 4 k-points) and 30 s (24 k-points, bands at 37 k-points) on 4 vCPUs (Intel Xeon).", "Our DFT code, HSE06 single point with band energies (10 atoms, 30 k-points, bands at 2 k-points): 2.5 min on 16 vCPUs (Intel Xeon).", "Our DFT code, r²SCAN DFPT Γ-point phonons, permittivity and Born charges with their ground state (10 atoms, 36 k-points, further k-points of its own for the field's response): 2.2 min on 16 vCPUs (Intel Xeon).", "pydefect, finite-size charge corrections, 20 runs: 2 to 3 s each on 4 vCPUs, summing to 43 s.", "Its runs, timed or not, include those on the perfect crystal, and the semilocal search for the defect's structures."]}}